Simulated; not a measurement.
{"formula": "Na2SrGeS4", "space_group": "R3c", "property": "an insulator's band gap by Slater's half-occupation idea, a semilocal stand-in for GW", "method": {"name": "the DFT-1/2 method, starting from the crystal as relaxed in r²SCAN", "program": "VASP 6.6.1; Quantum ESPRESSO 7.5 for the free atoms' tabulated potentials", "run_in": "PBEsol-1/2", "in_general": "Ferreira, Marques and Teles's method (2008) adds to PBEsol the change in an atom's potential on losing half an electron, cut off to give the widest gap. It is self-consistent, without spin–orbit coupling. Against Tran and Blaha's measured gaps (2017), ours average 0.3 eV too wide for 32 semiconductors (at worst 1.0), and too narrow for five wide-gap oxides (0.5), seven wide-gap halides (1.0), and copper(I) oxide and halides (0.9). Quantum ESPRESSO's atomic code gives that change in the potential, and VASP the levels. Our own scripts trim the change, add it to the PAW data, choose the shells and radii, and find the band edges.", "caveats": ["Its base functional and its rule for d shells were kept here partly because the alternatives overshot measured gaps further, and this crystal may have been among those compared."]}, "structure": {"cell": {"a": 23.673, "c": 6.948}, "sites": [["Na", "18b", 0.0064, 0.4648, 0], ["Na", "18b", 0.0673, 0.358, 0.8134], ["Sr", "18b", 0.145, 0.0103, 0.2739], ["Ge", "18b", -0.0003, 0.191, 0.7778], ["S", "18b", 0.002, 0.2532, 0.5322], ["S", "18b", 0.0082, 0.1064, 0.6821], ["S", "18b", 0.0741, 0.2534, 0.9915], ["S", "18b", 0.1852, 0.4258, 0.6112]], "relaxed_in": "r²SCAN", "starting_structure": "a measured one from the Crystallography Open Database"}, "values": {"band_gap_in_PBEsol-1/2_in_eV": 3.65, "excess_of_the_least_direct_gap_over_the_band_gap_in_PBEsol-1/2_in_eV": 0.03}, "notes_on_the_results": {"notes": ["Band gap in PBEsol-1/2, by VASP, on the structure that r²SCAN gave: 3.65 eV, indirect, from Γ to a point near k = (1, 0, 0.13). The least direct gap is 3.68 eV, at Γ. Here k is in the reciprocal axes of the conventional cell.", "In plain PBEsol, the valence top's projection on the atoms' orbitals is 96% S p. Half an electron was taken from S 3p.", "The radius was scanned on a coarser k-mesh, where plain PBEsol gives a gap of 2.62 eV. With S 3p's potential cut off at 1.57, 1.83 and 2.14 Å, the gap is 3.48, 3.66 and 3.53 eV, so 1.85 Å was taken, at the peak of a curve through those.", "With the correction, the projection is 98% S p at the valence top, and 40% Ge s, 39% S p and 10% S s at the conduction bottom.", "Band gap in r²SCAN itself, by our DFT code in the ground state: 3.18 eV, direct, at Γ."]}, "run_times": {"this_calculation": ["VASP, PBEsol-1/2 ground state and band-edge search, with the coarser runs that choose the correction (48 atoms, 8 k-points): 65 min on 16 vCPUs (AMD EPYC)."]}}